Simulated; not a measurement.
{"formula": "Sc2MgZrN", "space_group": "P4/mmm", "property": "plasma frequency and Fermi velocity", "method": {"name": "r²SCAN", "program": "The DFT code and BoltzTraP2 26.3.1", "known_error": "In our tests on 28 metals, its plasma frequencies missed the measured ones by 13% in the median and were mostly too high, most of all in the magnets Fe and FeSn, at 1.7 and 2.6 times the measured."}, "notes": ["BoltzTraP2 interpolated the bands from 210 irreducible k-points. The sums over the Fermi surface are at 300 K, without spin–orbit coupling. The plasma frequency is Drude's, unscreened. All electrons are taken to have one mean free path λ, which isn't calculated. Correlations that make electrons heavier are left out."], "structure": {"cell": {"a": 4.488, "c": 4.538}, "sites": [["Sc", "2e", 0, 0.5, 0.5], ["Mg", "1a", 0, 0, 0], ["Zr", "1c", 0.5, 0.5, 0], ["N", "1d", 0.5, 0.5, 0.5]], "relaxed_in": "r²SCAN", "starting_structure": "a calculated one from the Alexandria database"}, "values": {"plasma_frequency_eV": 3.06, "rms_fermi_velocity_1e5_m_per_s": 3.98, "resistivity_times_mean_free_path_1e-16_ohm_m2": 21.2, "lowest_plasma_frequency_eV": 2.69, "highest_plasma_frequency_eV": 3.69, "resistivity_times_mean_free_path_along_best_axis_1e-16_ohm_m2": 14.9, "resistivity_times_mean_free_path_along_worst_axis_1e-16_ohm_m2": 27.0}, "ground_state": {"method": "r²SCAN", "program": "dft", "energy_above_hull_meV_per_atom": 28, "magnetic_order": "none"}, "notes_on_the_results": {"notes": ["The plasma frequency is 2.69 eV in the ab plane and 3.69 along c, with a root mean square of 3.06. On their own k-mesh, these sums have 0.41 states per eV and atom at the Fermi level.", "The resistivity times λ is 27.0 × 10⁻¹⁶ Ω m² in the ab plane and 14.9 along c, with a harmonic mean of 21.2."]}, "run_times": {"this_property": ["r²SCAN single point with band energies, 3 runs (5 atoms, 432 k-points): from 10 s (bands at 90 k-points) to 14 s (bands at 320 k-points) on 4 vCPUs (AMD EPYC), summing to 36 s.", "BoltzTraP2, band interpolation and Boltzmann transport, 2 runs (5 atoms, 5 bands): 3 s (90 irreducible k-points) and 3 s (210 irreducible k-points) on 4 vCPUs (Intel Xeon).", "Together these used 2.8 vCPU-minutes."]}}